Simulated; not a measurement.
{"guest": "F", "face": "CoAl(110)", "about": "F on the face and between the atoms under it. That bears on whether it gathers at the face of a growing film of CoAl, or is buried in it. The face was cut from the crystal with a = 2.84 Å, with Al and Co outermost. It's the face that NiAl and RhAl have lowest in rev-vdW-DF2, and its surface energy is 5% above that of CoAl's own lowest, (210), at the middle of the film's range of chemical potentials. In r²SCAN+rVV10 a thinner clean slab has a lower magnetic state, which isn't used.", "coverage": "1 F atom in the cell, or 1.5 on each nm²", "method": "Plane-wave PAW DFT in VASP 6.6.1, with its usual datasets at 450 eV. rev-vdW-DF2 made the structures, from the proposals of the learned potential PET-MAD. RPBE, BEEF-vdW and r²SCAN+rVV10 are single points on those, with all lengths scaled to each one's own lattice. The face is an ideal one, in a small cell with no other defect, and energies are electronic unless they say otherwise. The slab is Al36Co36, 10.1 Å thick with its lowest 24 atoms held, in a cell of 0.68 nm² by 23.5 Å. Its k-mesh is 3×3 for structures and 4×4 shifted for energies, which are extrapolated from a Gaussian smearing of 0.2 eV, and have a dipole correction. The slab's runs have no spin, and each state was tested for a magnet from one start in rev-vdW-DF2. Against rev-vdW-DF2's, lengths are +1.3% in RPBE, +0.7% in BEEF-vdW, -0.7% in r²SCAN+rVV10. A depth is measured from the surface that a ball of radius 4 Å traces as it rolls over the film's nuclei. An atom is on the face where that is negative, shallow down to 2.15 Å, and deep from there to 4.3 Å.", "search": "PET-MAD relaxed 149 starts of the atom, on the face and under it, and found 15 minima that leave the other atoms on their sites. DFT relaxed the lowest few of each zone, and also started in up to three shallow holes where PET-MAD has no minimum. A zone's state is the lowest that ended there. Any structure in which whole planes of the film had slid was set aside, even if lower, since these values are for the unfaulted film. PET-MAD then tried 0 bands between near minima, and 0 pushes of the atom. A top is the highest saddle that DFT converged on the lowest route that was found between two states, and was followed down on both sides. A route may begin at any site on the face whose depth is less than −0.8 Å, since moves along the face are taken to be easier. A lower state or route may exist, and a hop this near the face needn't have the bulk's barrier.", "known_errors": ["Our check against measurements, mostly quoted ones, had only lone atoms in pure metals, with no halogen and only two on a lattice site. It added the interstitials' zero-point energies. For the deepest H's energy against the enthalpy of solution in the bulk, in 14 cases (H), rev-vdW-DF2 was off by a mean 0.11 eV (24% of their mean size), and by 21% in the changes between them, which met our mark. The first figure is 42% in RPBE, 52% in BEEF-vdW and 23% in r²SCAN+rVV10. For the face's state against the deepest, beside the enthalpy of segregation, in 15 cases (C, S, Si and H), rev-vdW-DF2 was off by a mean 0.29 eV (23% of their mean size), and by 56% in the changes between them, which missed our mark. The first figure is 25% in RPBE, 25% in BEEF-vdW and 30% in r²SCAN+rVV10. Those on a lattice site were off by 0.70 eV (50%) and 0.75 eV (79%), against measurements that we had marked beforehand as weak.", "For the barriers against measured ones, most of which are of diffusion in the bulk and were set beside the inner hop's, in 15 cases (C, H, N and O), rev-vdW-DF2 was off by a mean 0.24 eV (18% of their mean size), and by 34% in the changes between them, which missed our mark. The first figure is 17% in RPBE, 19% in BEEF-vdW and 19% in r²SCAN+rVV10.", "In random samples, the differences between a case's states and tops moved by a mean 0.01 eV (1% of their mean size) and at most 0.10 eV, in 174 cases, with two more k-points each way in rev-vdW-DF2. Lone atoms' formation energies then moved by a mean 0.01 eV (1% of their mean size) and at most 0.14 eV, in 171 cases. The Bader charges' grid wasn't tested.", "Our DFT code, a second code with its own datasets, differed on the energies between states and tops by a mean 0.02 eV (1% of their mean size) and at most 0.14 eV, in 122 cases, and in r²SCAN+rVV10 by a mean 0.02 eV (1% of their mean size) and at most 0.15 eV, in 122 cases. It didn't repeat the formation energies.", "On lattice sites, a larger slab moved those differences in rev-vdW-DF2 by a mean 0.11 eV (13% of their mean size) and at most 0.53 eV, in 18 cases, and the formation energies by a mean 0.09 eV (5% of their mean size) and at most 0.59 eV, in 20 cases.", "Between the atoms, a larger slab moved those differences in rev-vdW-DF2 by a mean 0.08 eV (4% of their mean size) and at most 0.37 eV, in 9 cases, and the formation energies by a mean 0.05 eV (4% of their mean size) and at most 0.20 eV, in 9 cases.", "With three times the starts, on the same potential, 1 of 119 states and 1 of 15 tops were new or over 0.05 eV lower."], "states": {"on the face": {"formation_energy_eV": {"from": "HF less ½ H2, in the gas", "rev-vdW-DF2": -0.91, "RPBE": -0.64, "BEEF-vdW": -0.91, "r²SCAN+rVV10": -1.03, "range": "0.39 eV, 45% of their mean size", "signs": "agree"}, "in_rev-vdW-DF2": {"depth_Å": -1.66, "height_over_the_clean_face's_outermost_atoms_Å": 1.43, "nearest_neighbours_Å": {"Al": [1.8], "Co": [2.11]}, "bader_charge_e": -0.84, "largest_move_of_a_film_atom_Å": 0.11, "strain_energy_of_the_film_without_its_guests_on_the_structures_mesh_eV": 0.12, "wavenumbers_cm-1": "78i 199 421", "it_and_its_neighbours_Å": "F 0.00 0.00 1.43; Al 1.14 -0.35 0.08; Co -1.35 0.24 -0.18"}}, "shallow": {"formation_energy_eV": {"from": "HF less ½ H2, in the gas", "rev-vdW-DF2": 2.99, "RPBE": 3.5, "BEEF-vdW": 3.2, "r²SCAN+rVV10": 3.27, "range": "0.51 eV, 16% of their mean size", "signs": "agree"}, "energy_over_that_on_the_face_eV": {"rev-vdW-DF2": 3.9, "RPBE": 4.14, "BEEF-vdW": 4.11, "r²SCAN+rVV10": 4.3, "range": "0.40 eV, 10% of their mean size", "signs": "agree"}, "in_rev-vdW-DF2": {"depth_Å": 1.48, "height_over_the_clean_face's_outermost_atoms_Å": -1.35, "nearest_neighbours_Å": {"Al": [1.9, 1.96], "Co": [1.93, 1.93]}, "bader_charge_e": -0.95, "largest_move_of_a_film_atom_Å": 0.57, "strain_energy_of_the_film_without_its_guests_on_the_structures_mesh_eV": 1.61, "wavenumbers_cm-1": "282 324 459", "it_and_its_neighbours_Å": "F 0.00 0.00 -1.35; Al 1.65 0.57 -2.09; Co -0.99 1.46 -2.14; Co 0.16 -1.76 -2.14; Al -0.38 -0.13 0.57"}}, "deep": {"formation_energy_eV": {"from": "HF less ½ H2, in the gas", "rev-vdW-DF2": 3.29, "RPBE": 3.78, "BEEF-vdW": 3.55, "r²SCAN+rVV10": 3.57, "range": "0.49 eV, 14% of their mean size", "signs": "agree"}, "energy_over_that_on_the_face_eV": {"rev-vdW-DF2": 4.2, "RPBE": 4.43, "BEEF-vdW": 4.46, "r²SCAN+rVV10": 4.6, "range": "0.40 eV, 9% of their mean size", "signs": "agree"}, "in_rev-vdW-DF2": {"depth_Å": 2.23, "height_over_the_clean_face's_outermost_atoms_Å": -2.24, "nearest_neighbours_Å": {"Co": [1.88, 1.88], "Al": [1.91, 1.99, 2.31]}, "bader_charge_e": -0.99, "largest_move_of_a_film_atom_Å": 0.46, "strain_energy_of_the_film_without_its_guests_on_the_structures_mesh_eV": 2.01, "wavenumbers_cm-1": "195 253 577", "it_and_its_neighbours_Å": "F 0.00 0.00 -2.24; Co -0.88 1.64 -2.00; Co 0.36 -1.83 -2.00; Al 1.79 0.62 -2.05; Al -0.22 -0.08 -4.21; Al -2.17 -0.77 -2.07"}}}, "barriers": {"rates": "By transition-state theory for one atom, at kT/h over the highest in free energy of the top and the two states, with no tunnelling or count of equivalent paths. Only that atom vibrates, harmonically and as in rev-vdW-DF2, with modes under 50 cm⁻¹ raised to that. At a top it has the two modes across its own motion.", "°C": [200, 300, 400], "from the face to the shallow state": {"route": "PET-MAD had no route, so DFT searched from the straight line between the buried state and a near site on the face.", "inward": {"barrier_eV": {"rev-vdW-DF2": 3.94, "RPBE": 4.18, "BEEF-vdW": 4.12, "r²SCAN+rVV10": 4.39, "range": "0.45 eV, 11% of their mean size"}, "rev-vdW-DF2_zero_point_change_to_the_top_eV": 0.0, "rev-vdW-DF2_prefactor_at_300_°C_per_s": "1.2e+12", "log10_rate_constant_per_s": {"rev-vdW-DF2": [-29.9, -22.6, -17.4], "RPBE": [-32.4, -24.6, -19.2], "BEEF-vdW": [-31.8, -24.2, -18.8], "r²SCAN+rVV10": [-34.7, -26.5, -20.8], "range": [4.8, 3.9, 3.4]}}, "outward": {"barrier_eV": {"rev-vdW-DF2": 0.04, "RPBE": 0.04, "BEEF-vdW": 0.01, "r²SCAN+rVV10": 0.09, "range": "0.08 eV, of values near zero"}, "rev-vdW-DF2_zero_point_change_to_the_top_eV": -0.03, "rev-vdW-DF2_prefactor_at_300_°C_per_s": "7.5e+12", "log10_rate_constant_per_s": {"rev-vdW-DF2": [12.7, 12.7, 12.8], "RPBE": [12.7, 12.8, 12.8], "BEEF-vdW": [13.0, 13.0, 13.0], "r²SCAN+rVV10": [12.2, 12.3, 12.4], "range": [0.8, 0.7, 0.6]}}, "top_in_rev-vdW-DF2": {"depth_Å": 1.12, "height_over_the_clean_face's_outermost_atoms_Å": -1.09, "nearest_neighbours_Å": {"Al": [1.89, 1.93], "Co": [2.04, 2.04]}, "bader_charge_e": -0.96, "largest_move_of_a_film_atom_Å": 0.7, "strain_energy_of_the_film_without_its_guests_on_the_structures_mesh_eV": 1.65, "wavenumbers_cm-1": "301 345", "it_and_its_neighbours_Å": "F 0.00 0.00 -1.09; Al 1.47 0.51 -2.15; Al -0.75 -0.25 0.67; Co -0.06 -1.74 -2.15; Co -1.15 1.31 -2.15"}, "minima_on_its_two_sides_in_rev-vdW-DF2": {"outer": {"is": "on the face", "depth_Å": -1.67, "eV_against_the_top_on_the_structures_mesh": -3.87}, "inner": {"is": "shallow", "depth_Å": 1.47, "eV_against_the_top_on_the_structures_mesh": -0.03}}}, "from the shallow state to the deep state": "rev-vdW-DF2's band along the straight way found no saddle, so any is too slight for it to resolve. The barrier is then about the rise from the lower state to the higher, and the way back is nearly free."}, "run_times": ["rev-vdW-DF2 single points on a crystal at several volumes in VASP (2 atoms): 338 s on 16 vCPUs (AMD EPYC).", "RPBE single points on a crystal at several volumes in VASP (2 atoms): 24 s on 16 vCPUs (AMD EPYC).", "BEEF-vdW single points on a crystal at several volumes in VASP (2 atoms): 388 s on 16 vCPUs (AMD EPYC).", "r²SCAN+rVV10 single points on a crystal at several volumes in VASP (2 atoms): 83 s on 16 vCPUs (AMD EPYC).", "a search with the learned potential PET-MAD, 4 runs (72 to 73 atoms): 35 to 206 s each on 16 vCPUs (AMD EPYC).", "rev-vdW-DF2 relaxation of a slab in VASP, with the learned potential PET-MAD choosing the steps, 12 runs (72 to 73 atoms): 583 to 1,059 s each on 16 vCPUs (AMD EPYC, Intel Xeon).", "rev-vdW-DF2 single point on a slab in VASP, with Bader's charges by critic2, 5 runs (72 to 73 atoms): 603 to 836 s each on 16 vCPUs (AMD EPYC, Intel Xeon).", "RPBE, BEEF-vdW and r²SCAN+rVV10 single points on a slab in VASP, 5 runs (72 to 73 atoms): 2,557 to 4,908 s each on 16 vCPUs (AMD EPYC, Intel Xeon).", "rev-vdW-DF2 test for spin in VASP (72 atoms): 4,205 s on 16 vCPUs (Intel Xeon).", "rev-vdW-DF2 test for spin, force constants of a guest, and single point without it in VASP, 4 runs (73 atoms): 3,461 to 10,768 s each on 16 vCPUs (AMD EPYC, Intel Xeon).", "rev-vdW-DF2 band between two minima in VASP, with the learned potential PET-MAD choosing the steps, 2 runs (73 atoms): 2,622 to 8,314 s each on 32 vCPUs (AMD EPYC, Intel Xeon).", "rev-vdW-DF2 relaxation of a molecule, and its single points in four functionals, in VASP, 2 runs (2 atoms): 132 to 278 s each on 16 vCPUs (AMD EPYC, Intel Xeon)."]}